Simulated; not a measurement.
{"formula": "Zr2Co6C", "space_group": "Fm-3m", "property": "Bader charges", "method": {"name": "r²SCAN, with Bader's analysis of the density", "program": "our DFT code", "known_error": "In our tests on over 100 crystals, our DFT code's and VASP's mean charges of an element differed by 0.01 e in the median, and by about 0.3 e at most, in perchlorates, where our DFT code's match a calculation with all the electrons."}, "notes": ["A Bader charge is not an oxidation state: in a salt it's usually smaller, and in an alloy it also counts how the atoms share the space.", "Our own script averages the atoms' charges, and gives any maximum of the density on a bond between two like atoms of a non-metal or metalloid to those atoms.", "Electrons between the atoms, as in an electride, count as an atom's unless the density has a maximum there.", "The remaining notes are on the crystal's structure and ground state.", "r²SCAN puts the magnetic metals Cr, Fe and Co too low in energy beside many of their compounds, so one that has been made can seem unstable, most of all where that element is among its competing phases.", "r²SCAN can give a metal moments that are too large, or that the real one lacks, and can choose the wrong order."], "values": {"mean_charges_e": {"Zr": 1.58, "Co": -0.34, "C": -1.12}, "mean_basin_volumes_Å3": {"Zr": 11.9, "Co": 12.1, "C": 8.0}}, "structure": {"cell": {"a": 7.478}, "sites": [["Zr", "8c", 0.25, 0.25, 0.25], ["Co", "24e", 0.2541, 0, 0], ["C", "4a", 0, 0, 0]], "relaxed_in": "r²SCAN", "starting_structure": "a calculated one, made by putting other elements into a structure from the Materials Project or the Crystallography Open Database and relaxing it with the learned potential PET-OMat"}, "ground_state": {"method": "r²SCAN", "program": "our DFT code", "energy_above_hull_meV_per_atom": 175, "magnetic_order": "ferromagnetic"}, "run_times": {"this_property": ["Our DFT code, r²SCAN single point with Bader charges (9 atoms, 1,024 k-points, spin-polarised): 52 s on 4 vCPUs (AMD EPYC)."]}}